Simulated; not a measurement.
{"formula": "Y6BiP3S2", "space_group": "C2/m", "property": "orbital make-up of the electronic states", "method": {"name": "r²SCAN, with Löwdin's projections of the states", "program": "our DFT code", "known_error": "In our tests on 61 crystals, our DFT code and VASP agreed within 0.05 eV on a centre and 1 point on a share nine times in ten, but another choice of orbitals often changes a share by 10 to 60% of itself, and typically moves a centre by 0.1 eV, or by 0.3 for an early metal's d and 0.7 for a metal's p."}, "notes": ["Our DFT code projects the states on free atoms' orbitals, made orthogonal by Löwdin's method, and our own script averages over energy, so counts and shares are approximate.", "A shell's centre is the mean energy of the middle 80% of its filled states, over all its element's atoms, and its marks are the means around their 10% and 90% points. Its count includes its share of the bonds, so a formally empty shell has one too.", "Energies are from the Fermi level, and states are counted down to −17 eV. A shell may have gaps between its marks, so its centre is a mean and needn't be a level. Weight in a distant band can pull a mark far out, and the centre too.", "Densities of states are of both spins, and are converged to about 5%, except beside narrow peaks and in dips. Those at the Fermi level are averaged over about 0.1 eV, so beside a steep edge they take in its tail.", "The rest of the states lies in shells that aren't named, such as most elements' outer s, or in no orbital, as between the atoms. Most metals' empty p shells aren't projected on, so their neighbours' counts and shares take in part of that weight.", "The d shell of Y is wide enough to take in part of the neighbours' states, so its weight in the filled states and at the Fermi level can be too high.", "These states are calculated without spin–orbit coupling, which would split Bi 6p."], "structure": {"cell": {"a": 17.742, "b": 4.05, "c": 8.174, "beta": 103.79}, "sites": [["Y", "4i", 0.1653, 0, 0.5887], ["Y", "4i", 0.1749, 0, 0.0809], ["Y", "4i", 0.4989, 0, 0.271], ["Bi", "2a", 0, 0, 0], ["P", "2c", 0, 0, 0.5], ["P", "4i", 0.3339, 0, 0.1698], ["S", "4i", 0.3302, 0, 0.662]], "relaxed_in": "r²SCAN", "starting_structure": "a calculated one from the Alexandria database"}, "values": {"filled_shells": {"Y 4d": {"electrons_per_atom": 2.0, "centre_eV": null, "lower_mark_eV": null, "upper_mark_eV": -0.8}, "Bi 6s": {"electrons_per_atom": 1.5, "centre_eV": -11.31, "lower_mark_eV": -11.7, "upper_mark_eV": -10.3}, "Bi 6p": {"electrons_per_atom": 3.8, "centre_eV": -2.57, "lower_mark_eV": -4.4, "upper_mark_eV": -1.4}, "P 3p": {"electrons_per_atom": 4.0, "centre_eV": -3.31, "lower_mark_eV": -4.5, "upper_mark_eV": -2.4}, "S 3p": {"electrons_per_atom": 4.8, "centre_eV": -4.87, "lower_mark_eV": -5.6, "upper_mark_eV": -3.5}}, "states_at_the_fermi_level_per_eV_per_atom": 0.29, "mean_states_per_eV_per_atom_in_ranges_from_the_fermi_level": {"−1.5 to 0 eV": 0.15, "−0.3 to 0 eV": 0.24, "0 to 0.3 eV": 0.32, "0 to 1.5 eV": 0.44}, "shares_at_the_fermi_level_percent": {"Y 4d": 81, "P 3p": 6, "Bi 6p": 4, "S 3p": 4, "the rest": 6}, "states_at_the_fermi_level_per_eV_per_atom_of_its_element": {"Y 4d": 0.46, "Bi 6s": 0.002, "Bi 6p": 0.14, "P 3p": 0.068, "S 3p": 0.063}}, "ground_state": {"method": "r²SCAN", "program": "our DFT code", "energy_above_hull_meV_per_atom": 61, "magnetic_order": "none"}, "notes_on_the_results": {"notes": ["Part of Y 4d lies far down, among the s bands, which pull its lower mark down to −9.6 eV, and can pull its centre too, which comes out at −3.67 eV, so neither is given as a value.", "Within 1.5 eV of the Fermi level the density of states, per eV and atom and averaged over about 0.1 eV, is highest (0.64) at the upper end of that range. Within 1.5 eV of the Fermi level it is lowest (0.091) at −0.90 eV."]}, "run_times": {"this_property": ["Our DFT code, r²SCAN single point with density of states (12 atoms, 405 k-points, 2,601-point k-mesh for the density of states): 84 s on 16 vCPUs (AMD EPYC)."]}}